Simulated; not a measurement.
{"formula": "Sc3MgHf", "space_group": "P2_1/m", "property": "plasma frequency and Fermi velocity", "method": {"name": "r²SCAN", "program": "The DFT code and BoltzTraP2 26.3.1", "known_error": "In our tests on 28 metals, its plasma frequencies missed the measured ones by 13% in the median and were mostly too high, most of all in the magnets Fe and FeSn, at 1.7 and 2.6 times the measured."}, "notes": ["BoltzTraP2 interpolated the bands from 882 irreducible k-points. The sums over the Fermi surface are at 300 K, without spin–orbit coupling. The plasma frequency is Drude's, unscreened. All electrons are taken to have one mean free path λ, which isn't calculated. Correlations that make electrons heavier are left out.", "These are the figures of the magnetic order that is given, and can change much with that order.", "The remaining notes are on the crystal's structure and ground state.", "r²SCAN can give a metal moments that are too large, or that the real one lacks, and can choose the wrong order."], "caution": "The crystal's structure or ground state is in some doubt; see the notes after the results.", "structure": {"cell": {"a": 5.684, "b": 5.168, "c": 8.53, "beta": 109.03}, "sites": [["Sc", "2e", 0.1486, 0.25, 0.1012], ["Sc", "2e", 0.3358, 0.25, 0.5039], ["Sc", "2e", 0.7404, 0.25, 0.2867], ["Mg", "2e", 0.9243, 0.25, 0.7017], ["Hf", "2e", 0.5195, 0.25, 0.9005]], "relaxed_in": "r²SCAN", "starting_structure": "a calculated one from the Alexandria database"}, "values": {"plasma_frequency_eV": 1.59, "rms_fermi_velocity_1e5_m_per_s": 1.53, "resistivity_times_mean_free_path_1e-16_ohm_m2": 32.2, "lowest_plasma_frequency_eV": 0.81, "highest_plasma_frequency_eV": 2.35, "resistivity_times_mean_free_path_along_best_axis_1e-16_ohm_m2": 15.5, "resistivity_times_mean_free_path_along_worst_axis_1e-16_ohm_m2": 99.4}, "ground_state": {"method": "r²SCAN", "program": "dft", "energy_above_hull_meV_per_atom": 63, "magnetic_order": "antiferromagnetic", "kind_of_order_is_decided_in_this_method": false}, "notes_on_the_results": {"notes": ["The plasma frequency is 2.35 eV along b, 1.18 at 2° from a and 0.81 at 2° from the normal to the ab plane, with a root mean square of 1.59. On their own k-mesh, these sums have 0.97 states per eV and atom at the Fermi level.", "The resistivity times λ is 15.5 × 10⁻¹⁶ Ω m² along b, 53.8 at 4° from a and 99.4 at 4° from the normal to the ab plane, with a harmonic mean of 32.2.", "The remaining notes are on the crystal's structure and ground state.", "The magnetic order is undecided, since the lowest states are too close to rank with confidence."]}, "run_times": {"this_property": ["r²SCAN single point with band energies, 8 runs (20 atoms, 180 k-points, spin-polarised): from 99 s (bands at 53 k-points) to 6.0 min (bands at 320 k-points) on 16 vCPUs (AMD EPYC), summing to 30 min.", "BoltzTraP2, band interpolation and Boltzmann transport, 4 runs (20 atoms, 28 bands): from 3 s (53 irreducible k-points) to 7 s (882 irreducible k-points) on 4 vCPUs (AMD EPYC), summing to 20 s.", "Together these used 8.0 vCPU-hours."]}}